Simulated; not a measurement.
{"formula": "C16H6O8Zn2", "space_group": "C2/c", "property": "orbital make-up of the electronic states", "method": {"name": "r²SCAN+rVV10, with Löwdin's projections of the states", "program": "our DFT code", "known_error": "In our tests on 61 crystals, our DFT code and VASP agreed within 0.05 eV on a centre and 1 point on a share nine times in ten, but another choice of orbitals often changes a share by 10 to 60% of itself, and typically moves a centre by 0.1 eV, or by 0.3 for an early metal's d and 0.7 for a metal's p."}, "notes": ["Our DFT code projects the states on free atoms' orbitals, made orthogonal by Löwdin's method, and our own script averages over energy, so counts and shares are approximate.", "A shell's centre is the mean energy of the middle 80% of its filled states, over all its element's atoms, and its marks are the means around their 10% and 90% points. Its count includes its share of the bonds, so a formally empty shell has one too.", "What a shell has below the lowest energy that is counted, as in the 2s bands of N, O and F, is left out, so its count can be short.", "In our tests against measurement (in arXiv:1505.05245 and arXiv:2007.11150), r²SCAN put the d states of Zn and Cd 1.6 to 3.2 eV too high.", "Energies are from the valence-band top, and states are counted down to −12 eV, or −17 for Zn 3d. A shell may have gaps between its marks, so its centre is a mean and needn't be a level. Weight in a distant band can pull a mark far out, and the centre too.", "The shares of the highest filled and the lowest empty state are means over any states that are degenerate with them. Those within 0.3 eV can differ, since a flatter band nearby can outweigh that state.", "The rest of the states lies in shells that aren't named, such as most elements' outer s, or in no orbital, as between the atoms. Most metals' empty p shells aren't projected on, so their neighbours' counts and shares take in part of that weight.", "The remaining notes are on the crystal's structure and ground state.", "The gap in r²SCAN+rVV10 is typically 20 to 30% too narrow, by our tests."], "structure": {"cell": {"a": 12.025, "b": 14.711, "c": 8.673, "beta": 107.58}, "sites": [["Zn", "8f", 0.1385, 0.0391, 0.3961], ["H", "8f", 0.146, 0.2286, 0.9645], ["H", "8f", 0.1487, 0.3973, 0.9616], ["H", "8f", 0.1862, 0.3101, 0.3112], ["C", "4e", 0, 0.1987, 0.25], ["C", "4e", 0, 0.2994, 0.25], ["C", "4e", 0, 0.4909, 0.25], ["C", "4e", 0, 0.5912, 0.25], ["C", "4e", 0, 0.7818, 0.25], ["C", "4e", 0, 0.8829, 0.25], ["C", "8f", 0.083, 0.2662, 0.8699], ["C", "8f", 0.0842, 0.3603, 0.8682], ["C", "8f", 0.1037, 0.4412, 0.2747], ["C", "8f", 0.1045, 0.3469, 0.285], ["C", "8f", 0.2145, 0.4822, 0.2643], ["O", "8f", 0.0626, 0.0775, 0.8757], ["O", "8f", 0.0939, 0.16, 0.327], ["O", "8f", 0.1884, 0.0368, 0.6343], ["O", "8f", 0.2074, 0.4725, 0.6381]], "relaxed_in": "r²SCAN+rVV10", "starting_structure": "a measured one from the Crystallography Open Database"}, "values": {"filled_shells": {"Zn 3d": {"electrons_per_atom": 9.9, "centre_eV": -4.53, "lower_mark_eV": -6.3, "upper_mark_eV": -2.8}, "H 1s": {"electrons_per_atom": 0.7, "centre_eV": -5.43, "lower_mark_eV": -9.6, "upper_mark_eV": -2.6}, "C 2p": {"electrons_per_atom": 2.6, "centre_eV": -4.77, "lower_mark_eV": -9.6, "upper_mark_eV": -0.7}, "O 2p": {"electrons_per_atom": 4.8, "centre_eV": -3.63, "lower_mark_eV": -7.9, "upper_mark_eV": -1.0}}, "shares_within_0.3_eV_of_the_valence_band_top_percent": {"C 2p": 78, "O 2p": 19, "Zn 3d": 1, "the rest": 1}, "shares_within_0.3_eV_of_the_conduction_band_bottom_percent": {"C 2p": 80, "O 2p": 15, "the rest": 4}, "shares_of_the_highest_filled_state_percent": {"C 2p": 78, "O 2p": 20, "Zn 3d": 1, "the rest": 1}, "shares_of_the_lowest_empty_state_percent": {"C 2p": 78, "O 2p": 16, "the rest": 5}}, "ground_state": {"method": "r²SCAN+rVV10", "program": "our DFT code", "energy_above_hull_meV_per_atom": 199, "magnetic_order": "none"}, "run_times": {"this_property": ["Our DFT code, r²SCAN+rVV10 single point with density of states (64 atoms, 3×3×3 k-mesh, 252-point k-mesh for the density of states): 2.2 min on 16 vCPUs (AMD EPYC)."]}}